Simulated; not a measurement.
{"formula": "LiPtF5", "space_group": "C2/c", "property": "spin–orbit splittings at the band edges", "method": {"name": "r²SCAN with spin–orbit coupling", "program": "dft", "known_error": "In our tests on 11 semiconductors with no atom heavier than tellurium, r²SCAN's split-off energies were typically 5% under the measured ones (in Carrier and Wei, arXiv:cond-mat/0403409), while its gaps are usually too narrow, and its spin splittings have had only one test against measurement (Sakano et al., arXiv:1205.3005)."}, "notes": ["The bands, and so the gap, were made self-consistent with spin–orbit coupling, with no atom moved.", "The crystal has an inversion, which with time reversal keeps every level twofold, so no band's spins are split.", "Coordinates of k are in the reciprocal axes of the conventional cell."], "caution": "The crystal's structure or ground state is in some doubt; see the notes after the results.", "values": {"r²SCAN_gap_without_the_coupling_eV": 1.09, "r²SCAN_gap_with_the_coupling_eV": 1.11, "valence_top_at": "zone-boundary point k = (0, 1, 0)", "conduction_bottom_at": "zone-boundary point k = (0, 1, 0)", "valence_spin_splitting_meV": 0, "valence_spin_splitting_coefficient_α_eV_Å": 0, "conduction_spin_splitting_meV": 0, "conduction_spin_splitting_coefficient_α_eV_Å": 0}, "structure": {"cell": {"a": 7.782, "b": 7.367, "c": 7.337, "beta": 117.21}, "sites": [["Li", "4e", 0, 0.4119, 0.25], ["Pt", "4a", 0, 0, 0], ["F", "4e", 0, 0.9013, 0.25], ["F", "8f", 0.0492, 0.2497, 0.4598], ["F", "8f", 0.2262, 0.4516, 0.8489]], "relaxed_in": "r²SCAN", "starting_structure": "a calculated one from the Alexandria database"}, "ground_state": {"method": "r²SCAN", "program": "dft", "energy_above_hull_meV_per_atom": 44, "magnetic_order": "none"}, "notes_on_the_results": {"notes": ["Without the coupling, neither edge is a threefold level that lies clear of the other bands, so no split-off energy is given.", "The remaining notes are on the crystal's structure and ground state.", "In our tests on compounds of Rh, Ir, Pd, Pt or Au with oxygen or a halogen, so narrow a gap in r²SCAN was typically 45 to 65% narrower than HSE06's, which may itself be too wide."]}, "run_times": {"this_property": ["r²SCAN+SOC single point with band energies (14 atoms, 45 k-points, with a search for the band edges over many further k-points): 6 s on 16 vCPUs (AMD EPYC)."]}}